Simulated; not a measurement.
{"formula": "K2CaMnCl6", "space_group": "R-3", "property": "magnetocrystalline anisotropy and orbital moments", "method": {"name": "r²SCAN with spin–orbit coupling, in the projected form, by second variation", "program": "dft", "known_error": "On insulators with first-row d³ or high-spin d⁵ ions in our tests, it missed the measured anisotropy by up to 0.35 meV per magnetic atom. On eight of those in the DFT code, second variation missed by up to 0.13 meV, which was half of that crystal's measured value, and gave the wrong sign for one with a tiny anisotropy. r²SCAN has no unique form for spins that can tilt. On 60 random magnets with small cells, in the DFT code but with older PAW data and coarser k-meshes, the spin–orbit part in its multicollinear form, which we trust less, differed from the projected form's by a median of 21%, and had the other sign for 6. In the projected form, second variation came within 10% of self-consistent runs for 56 of the 58 of those that had both."}, "notes": ["In the calculated order, spins are opposed in all of the Mn–Mn pairs at 7.14 Å and in none at 7.29 Å. The real crystal's pattern can be another.", "Spin–orbit coupling is added to the collinear state by second variation. In r²SCAN the spin moments within atomic spheres are Mn ±4.45 μB. This calculation leaves out the U, so its moments and gap differ from the ground state's. Without spin–orbit coupling, and on a rough k-mesh, the gap is about 3.9 eV.", "The anisotropy is for 0 K, and includes the dipolar energy. We haven't tested the orbital moments against measurements.", "The remaining notes are on the crystal's structure and ground state.", "In our tests on five chlorides and bromides, the gap in r²SCAN with a U was up to 1.5 eV too narrow.", "r²SCAN+U+rVV10 can choose the wrong magnetic order, or give one to a crystal that really has none."], "caution": "Some of these results are doubtful; see the notes after them.", "values": {"anisotropy_constant_MJ_per_m3": -0.016, "anisotropy_energy_meV_per_magnetic_atom": -0.027, "easy_plane_at_right_angles_to": "c", "direction_is_clear_of_the_known_error": false, "orbital_moments_μB": {"spins along c": {"Mn": 0.004}, "spins along a": {"Mn": 0.004}}}, "structure": {"cell": {"a": 7.293, "c": 17.299}, "sites": [["K", "6c", 0, 0, 0.2584], ["Ca", "3a", 0, 0, 0], ["Mn", "3b", 0, 0, 0.5], ["Cl", "18f", 0.0141, 0.4321, 0.2489]], "relaxed_in": "r²SCAN+U+rVV10 (U = 1.7 eV on Mn)", "starting_structure": "a calculated one from the Alexandria database"}, "ground_state": {"method": "r²SCAN+U+rVV10", "program": "dft", "energy_above_hull_meV_per_atom": 23, "magnetic_order": "antiferromagnetic"}, "notes_on_the_results": {"notes": ["The spins come out lying in the plane at right angles to c. Along c they cost 0.0271 meV per magnetic atom more, so K = −0.0163 MJ/m³. K is less than semilocal functionals usually miss by in an insulator, so which direction is easier isn't settled.", "In meV per magnetic atom, the energy along a less that along c is made of −0.0011 from spin–orbit coupling in second variation and −0.0260 from the dipolar fields between the atoms (without a sample's shape). Half the change in each element's spin–orbit energy is K −0.0002, Ca −0.0001, Mn −0.0018, Cl +0.0009. That splits what two elements cause together equally between them, and would add up to the first part if second order were exact.", "Orbital moments are means over a site's atoms, projected on orthogonalised (Löwdin) atomic orbitals, in second variation, and positive where parallel to the atom's spin.", "The dipolar part is summed over the spin density of the run without spin–orbit coupling. It leaves out each atom's field on itself, taking an atom to be all the points that lie nearest to it. With touching spheres as the atoms, it would be −0.0253 meV per magnetic atom, in place of −0.0260.", "In its projected form, r²SCAN sees the spin density only along the direction that is being tested, so a tilt of the spins away from that direction has no exchange field.", "The finest k-mesh has 200 points, with a smearing of 0.05 eV. The directions are compared by their free energies at that smearing. The PAW data and the cutoff, of 528 eV, are the defaults of the DFT code.", "The remaining notes are on the crystal's structure and ground state.", "The spins lie 7.1 Å or more apart and hardly couple, so they would be paramagnetic at all but the lowest temperatures."]}, "run_times": {"this_property": ["r²SCAN single point (20 atoms, 25 k-points, spin-polarised): 10 s on 8 vCPUs (Intel Xeon).", "NumPy and SciPy, dipolar sum over the spin density: 13 s on 8 vCPUs (Intel Xeon).", "r²SCAN single point with force-theorem magnetic anisotropy, continued from the converged state, 2 runs (20 atoms, 25 k-points, spin-polarised): 30 s and 83 s (200-point k-mesh for the non-self-consistent bands) on 8 vCPUs (Intel Xeon).", "Together these used 18 vCPU-minutes."]}}